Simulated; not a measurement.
{"formula": "Ca3AlSn2", "space_group": "Pnma", "property": "Bader charges", "method": {"name": "r²SCAN, with Bader's analysis of the density", "program": "our DFT code", "known_error": "In our tests on over 100 crystals, our DFT code's and VASP's mean charges of an element differed by 0.01 e in the median, and by about 0.3 e at most, in perchlorates, where our DFT code's match a calculation with all the electrons."}, "notes": ["Sites are numbered by element in the order of the structure's list, and are given only where an element's atoms differ by 0.05 e or more.", "A Bader charge is not an oxidation state: in a salt it's usually smaller, and in an alloy it also counts how the atoms share the space.", "Our own script averages the atoms' charges, and gives any maximum of the density on a bond between two like atoms of a non-metal or metalloid to those atoms.", "Electrons between the atoms, as in an electride, count as an atom's unless the density has a maximum there.", "The values leave out spin–orbit coupling."], "caution": "The crystal's structure or ground state is in some doubt; see the notes after the results.", "values": {"mean_charges_e": {"Ca": 1.35, "Al": 0.26, "Sn": -2.15}, "charges_of_unlike_sites_e": {"Sn1": -2.21, "Sn2": -2.1}, "mean_basin_volumes_Å3": {"Ca": 16.6, "Al": 24.2, "Sn": 52.1}}, "structure": {"cell": {"a": 12.437, "b": 4.55, "c": 12.608}, "sites": [["Ca", "4c", 0.0622, 0.25, 0.1153], ["Ca", "4c", 0.205, 0.25, 0.7993], ["Ca", "4c", 0.3718, 0.25, 0.0565], ["Al", "4c", 0.1361, 0.25, 0.3583], ["Sn", "4c", 0.3071, 0.25, 0.4914], ["Sn", "4c", 0.4777, 0.25, 0.8154]], "relaxed_in": "r²SCAN", "starting_structure": "a calculated one from the Alexandria database"}, "ground_state": {"method": "r²SCAN", "program": "our DFT code", "energy_above_hull_meV_per_atom": 49, "magnetic_order": "ferromagnetic", "kind_of_order_is_decided_in_this_method": false}, "notes_on_the_results": {"notes": ["The remaining notes are on the crystal's structure and ground state.", "The magnetic order is undecided, since a rougher run with opposed spins, which are slight within the atomic spheres, ended near or below parallel spins and wasn't followed up. DFT often gives a metal weak moments that the real one lacks, so this one's may not be real."]}, "run_times": {"this_property": ["Our DFT code, r²SCAN single point with Bader charges (24 atoms, 126 k-points, spin-polarised): 2.6 min on 16 vCPUs (Intel Xeon)."]}}